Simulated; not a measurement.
{"formula": "Y2MnCo", "space_group": "R3m", "property": "altermagnetism and spin splitting", "method": {"name": "r²SCAN+rVV10", "program": "our DFT code", "known_error": "Its classing of a given order agreed with a second analysis for all 137 antiferromagnets in our tests, so it is as sure as the calculated order and structure."}, "notes": ["The remaining notes are on the crystal's structure and ground state.", "r²SCAN puts the magnetic metals Cr, Fe and Co too low in energy beside many of their compounds, so one that has been made can seem unstable, most of all where that element is among its competing phases.", "r²SCAN+rVV10 can give a metal moments that are too large, or that the real one lacks, and can choose the wrong order."], "structure": {"cell": {"a": 3.894, "c": 21.246}, "sites": [["Y", "3a", 0, 0, 0], ["Y", "3a", 0, 0, 0.1825], ["Mn", "3a", 0, 0, 0.4232], ["Co", "3a", 0, 0, 0.7634]], "relaxed_in": "r²SCAN+rVV10", "starting_structure": "a calculated one from the Alexandria database"}, "values": {"is_altermagnet": false, "largest_spin_moment_within_a_sphere_μB": 2.65}, "ground_state": {"method": "r²SCAN+rVV10", "program": "our DFT code", "energy_above_hull_meV_per_atom": 147, "magnetic_order": "antiferromagnetic"}, "repeats": [{"of": "an analysis of altermagnetism", "report": ["VASP calculated it again in r²SCAN+rVV10, from its magnetic order and with no atom moved. The largest moment in an atom's sphere is 2.66 μB, where it was 2.65.", "Spin symmetry: it isn't an altermagnet, since a translation takes one spin's atoms to the other's, which makes the two spins' bands the same at every k-point. None of the orders that the ground state searched is one.", "VASP made no search of its own for magnetic orders."], "run_times": {"this_calculation": ["VASP, r²SCAN+rVV10 single point (8 atoms, 25 k-points, spin-polarised, light settings): 6.6 min on 4 vCPUs (AMD EPYC).", "VASP, r²SCAN+rVV10 single point, 2 runs (8 atoms, spin-polarised): 8.6 min (256 k-points) and 20 min (128 k-points) on 16 vCPUs.", "Together these used 8.2 vCPU-hours."]}}], "notes_on_the_results": {"notes": ["In the calculated order, spins are parallel out to 6.75 Å, and opposed in all of the Co–Mn pairs at 7.23 Å and in all at 7.29 Å. The real crystal's pattern can be another.", "It isn't an altermagnet, since a translation takes one spin's atoms to the other's, which makes the two spins' bands the same at every k-point. None of the orders that were searched is one."]}}